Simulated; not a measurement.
{"formula": "C12H10Cl2CuN2O5", "space_group": "P-1", "property": "relaxed structure and formation energy", "method": {"name": "r²SCAN+rVV10", "program": "dft", "known_error": "On molecular and organic crystals with hydrogen in our tests, none with a Hubbard U, it put 14 formation energies 0.1 eV per atom below their measured enthalpies, and made volumes 5% too small, on average. Its competing phases and elements may have used any of our builds. Put on one zero, their energies agreed within 0.13 meV per atom in nine of ten, but about one magnetic run in fifty ended in another state."}, "notes": ["The hull is built from a list of measured and predicted phases of these elements, in the same method. Most of those were relaxed by a learned potential and then loosely by DFT, which in a few left the potential's cell as it was.", "In our tests the cohesive energies of 22 transition metals missed by 0.4 eV per atom on average, and a compound carries its elements' errors in proportion.", "The formation energy leaves out zero-point energy, which matters with so much hydrogen.", "The cohesive energy is relative to free atoms, and not to free molecules.", "An organic compound can lie far above the hull and still keep, since its bonds change only over high barriers.", "The groups are judged by their atoms' distances, and leave out bonds to metals.", "A label such as N1 counts that element's sites, in the structure's order.", "The formation energy is relative to N₂ molecules, H₂ molecules, fcc Cu, graphite, O₂ molecules and Cl₂ molecules.", "Our list of phases has no other structure of this formula, so none was compared.", "r²SCAN binds monovalent Cu in halides too weakly against divalent Cu and the metal, by 0.3 to 0.5 eV for each Cu atom in our tests against measurement. So it makes the real CuCl, CuBr and CuI unstable, and halides with less Cu too stable.", "Without a U, the gap in r²SCAN+rVV10 of a compound with moments on an open d shell can be several times too narrow.", "r²SCAN+rVV10 can choose the wrong magnetic order, or give one to a crystal that really has none."], "caution": "Some of these results are doubtful; see the notes after them.", "values": {"formation_energy_eV_per_atom": -0.444, "energy_above_hull_meV_per_atom": 180, "cohesive_energy_eV_per_atom": 5.02, "band_gap_eV": 1.48, "gap_is_direct": false, "least_direct_gap_eV": 1.7, "density_g_per_cm3": 2.02, "volume_Å3_per_atom": 10.2, "magnetic_order": "ferromagnetic", "kind_of_order_is_decided_in_this_method": false, "net_moment_μB_per_formula_unit": 1.0, "covalent_groups_of_non_metals_per_formula_unit": {"C12H8N2O4": 1, "H2O": 1}, "dimensions_of_bonding": 0, "is_polar": false, "nearest_neighbours_Å": {"H–O": 0.97, "H–C": 1.08, "C–O": 1.22, "N–C": 1.33, "C–C": 1.38, "N–Cu": 2.01, "H–Cl": 2.21, "Cu–Cl": 2.24}, "neighbours": {"N1 and N2": "2 C at 1.33 to 1.35 Å (119 to 120° apart) and 1 Cu at 2.01 to 2.02 Å", "H1, H2, H3, H5, H6 and H7": "1 C at 1.08 Å", "H4": "1 O at 1.04 Å, facing 1 O at 1.47 Å (O–H···O 171°)", "H8": "1 O at 0.97 Å, facing 1 O at 1.91 Å (O–H···O 172°)", "H9": "1 O at 0.98 Å, facing 1 Cl at 2.21 Å (O–H···Cl 162°)", "H10": "1 O at 1.00 Å, facing 1 O at 1.64 Å (O–H···O 166°)", "Cu": "2 N at 2.01 and 2.02 Å (80° apart) and 3 Cl (1 at 2.24, 1 at 2.29 and 1 at 2.66 Å) [CuN₂Cl₃ square pyramid]", "C1 and C2": "1 N at 1.35 Å and 2 C at 1.39 to 1.46 Å", "C3 and C10": "1 H at 1.08 Å, 1 N at 1.33 to 1.34 Å and 1 C at 1.38 to 1.39 Å (N–C–C 122°)", "C4 and C11": "3 C at 1.39 to 1.49 Å", "C5, C6, C7 and C9": "1 H at 1.08 Å and 2 C at 1.38 to 1.39 Å (C–C–C 119°)", "C8 and C12": "2 O at 1.22 to 1.31 Å (124° apart) and 1 C at 1.49 Å", "O1 and O4": "1 H at 1.00 to 1.04 Å and 1 C at 1.31 Å", "O2": "2 H at 0.97 and 0.98 Å (106° apart)", "O3 and O5": "1 C at 1.22 Å", "Cl1": "1 H at 2.21 Å (bonded to another atom) and 2 Cu at 2.29 and 2.66 Å (Cu–Cl–Cu 87°)", "Cl2": "1 Cu at 2.24 Å"}, "shortest_distances_of_other_pairs_Å": {"Cu–C": 2.86, "Cu–Cu": 3.43}, "lowest_mixture_of_other_formulas": [{"formula": "NH4Cl", "space_group": "P-43m", "share_of_atoms": 0.375, "formation_energy_eV_per_atom": -0.706, "structure_is_from": "the Materials Project"}, {"formula": "C", "share_of_atoms": 0.312}, {"formula": "CO2", "space_group": "Pa-3", "share_of_atoms": 0.188, "formation_energy_eV_per_atom": -1.384, "structure_is_from": "the Materials Project"}, {"formula": "H2O", "space_group": "R-3", "share_of_atoms": 0.094, "formation_energy_eV_per_atom": -1.067, "structure_is_from": "the Materials Project"}, {"formula": "Cu", "share_of_atoms": 0.031}], "energy_above_that_mixture_meV_per_atom": 180}, "structure": {"cell": {"a": 7.117, "b": 9.162, "c": 11.5, "alpha": 109.61, "beta": 97, "gamma": 107.5}, "sites": [["N", "2i", 0.0823, 0.3449, 0.3839], ["N", "2i", 0.1602, 0.6094, 0.3336], ["H", "2i", 0.1297, 0.0362, 0.6175], ["H", "2i", 0.1544, 0.2396, 0.5061], ["H", "2i", 0.1475, 0.8922, 0.2124], ["H", "2i", 0.1875, 0.1861, 0.0523], ["H", "2i", 0.2351, 0.6235, 0.9244], ["H", "2i", 0.2954, 0.8364, 0.8843], ["H", "2i", 0.3359, 0.8568, 0.3921], ["H", "2i", 0.3456, 0.0548, 0.1192], ["H", "2i", 0.3816, 0.2305, 0.2209], ["H", "2i", 0.4756, 0.6591, 0.1385], ["Cu", "2i", 0.3075, 0.5701, 0.4739], ["C", "2i", 0.0033, 0.4759, 0.2481], ["C", "2i", 0.0395, 0.6737, 0.724], ["C", "2i", 0.0512, 0.2164, 0.4191], ["C", "2i", 0.0566, 0.3653, 0.8704], ["C", "2i", 0.1043, 0.9359, 0.6504], ["C", "2i", 0.109, 0.5157, 0.8558], ["C", "2i", 0.1041, 0.7724, 0.2195], ["C", "2i", 0.172, 0.3504, 0.9807], ["C", "2i", 0.1974, 0.8229, 0.7987], ["C", "2i", 0.2092, 0.7541, 0.3199], ["C", "2i", 0.2315, 0.955, 0.7605], ["C", "2i", 0.4102, 0.1109, 0.8358], ["O", "2i", 0.1024, 0.2009, 0.98], ["O", "2i", 0.2833, 0.1377, 0.1464], ["O", "2i", 0.3155, 0.4663, 0.0627], ["O", "2i", 0.4061, 0.2372, 0.8071], ["O", "2i", 0.4534, 0.8821, 0.084], ["Cl", "2i", 0.4192, 0.5156, 0.6443], ["Cl", "2i", 0.4836, 0.1625, 0.4251]], "relaxed_in": "r²SCAN+rVV10", "before_relaxation": {"source": "a measured one from the Crystallography Open Database", "space_group": "P-1", "cell": {"a": 7.25, "b": 9.346, "c": 11.785, "alpha": 108.4, "beta": 98.48, "gamma": 108.72}, "sites": [["N", "2i", 0.083, 0.3446, 0.3849], ["N", "2i", 0.1618, 0.6091, 0.3386], ["H", "2i", 0.1224, 0.025, 0.6276], ["H", "2i", 0.1408, 0.227, 0.4902], ["H", "2i", 0.1449, 0.873, 0.218], ["H", "2i", 0.164, 0.194, 0.033], ["H", "2i", 0.2154, 0.6102, 0.9105], ["H", "2i", 0.2822, 0.8321, 0.8711], ["H", "2i", 0.3212, 0.8454, 0.3863], ["H", "2i", 0.335, 0.075, 0.128], ["H", "2i", 0.356, 0.206, 0.213], ["H", "2i", 0.494, 0.681, 0.149], ["Cu", "2i", 0.3104, 0.5701, 0.4779], ["C", "2i", 0.0036, 0.4765, 0.2524], ["C", "2i", 0.0403, 0.6738, 0.7213], ["C", "2i", 0.0521, 0.2148, 0.4167], ["C", "2i", 0.0528, 0.3661, 0.8648], ["C", "2i", 0.1033, 0.9357, 0.6531], ["C", "2i", 0.1058, 0.5155, 0.8505], ["C", "2i", 0.1071, 0.7696, 0.2249], ["C", "2i", 0.1667, 0.3545, 0.9757], ["C", "2i", 0.1981, 0.8216, 0.7965], ["C", "2i", 0.2111, 0.7522, 0.3251], ["C", "2i", 0.2317, 0.9538, 0.7616], ["C", "2i", 0.4111, 0.1096, 0.8376], ["O", "2i", 0.0968, 0.2055, 0.9751], ["O", "2i", 0.2864, 0.146, 0.1403], ["O", "2i", 0.3067, 0.4697, 0.0571], ["O", "2i", 0.4039, 0.2345, 0.8098], ["O", "2i", 0.4507, 0.8818, 0.0851], ["Cl", "2i", 0.4237, 0.5082, 0.6405], ["Cl", "2i", 0.487, 0.164, 0.4173]]}}, "measured": ["Measured at 153 K: a = 7.250 Å, b = 9.346 Å, c = 11.785 Å, α = 108.40°, β = 98.48° and γ = 108.72° (Tynan et al., CrystEngComm, 2005; COD 7203709). The relaxed volume is 5.4% smaller. In the measured cell, the relaxed fractional coordinates put every atom but H within 0.13 Å of its measured place, and every H within 0.31 Å. A measured place of H is often rough, above all where it was found with X-rays, which hardly see H and put it too near the atom that it is bonded to."], "notes_on_the_results": {"notes": ["DFT reaches this structure both by itself and after a learned potential has taken the relaxation's first steps. No distortion of lower symmetry was looked for, except any that an order of spins or orbitals brings, so the crystal may be unstable against one.", "Another state ties with parallel spins, which are shown by convention.", "The lowest orders that were compared lie within 1 meV per magnetic atom of each other, so in this method the crystal would order only below about 10 K, if at all, unless other pairs of spins couple more strongly.", "Its volume ends 5% smaller than in the measured structure from which it began. The calculation leaves out thermal and zero-point expansion.", "Through its 2 N and 3 Cl, Cu shares an edge with 1 Cu. That count leaves out C and O.", "The strongest bonds, judged by their lengths, form separate Cu₂C₂₄O₈N₄H₁₆Cl₄ and H₂O groups, and the shortest contact between those is H–O at 1.47 Å. Between atoms other than H it is O–O at 2.50 Å.", "The magnetic order is undecided, since the lowest states are too close to rank with confidence.", "The gap depends on the order: in r²SCAN+rVV10 and on the same k-points, another state, with opposed spins and no net moment, has a gap that is 0.07 eV wider.", "The band gap runs from the top of the valence bands at the zone-boundary point k = (0.5, 0, −0.5) in the majority spin to the bottom of the conduction bands at Γ in the other. The least direct gap within one spin lies at Γ. Here k is in the reciprocal axes of the conventional cell."]}, "run_times": {"relaxation_and_ground_state": ["The learned potential PET-MAD, first guess at the structure, which DFT may not use (64 atoms): 55 s on 4 vCPUs (AMD EPYC).", "r²SCAN+rVV10 single point, 24 runs: from 13 s (64 atoms, 12 k-points, light settings) to 49 s (128 atoms, 9 k-points, spin-polarised, light settings) on 16 vCPUs (Intel Xeon), summing to 10 min.", "r²SCAN+rVV10 relaxation, 6 runs (spin-polarised): from 32 s (64 atoms, 18 k-points, 2 steps) to 3.1 min (128 atoms, 36 k-points, 2 steps) on 16 vCPUs (Intel Xeon), summing to 10 min.", "r²SCAN+rVV10 single point with band energies, 2 runs (64 atoms, 72 k-points, spin-polarised): 97 s (bands at 87 k-points) and 2.4 min (bands at 69 k-points) on 16 vCPUs (Intel Xeon).", "Together these used 6.5 vCPU-hours."]}}